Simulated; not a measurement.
{"formula": "Sr2LaPaO6", "space_group": "P2_1/c", "property": "Bader charges", "method": {"name": "r²SCAN, with Bader's analysis of the density", "program": "our DFT code", "known_error": "In our tests on over 100 crystals, our DFT code's and VASP's mean charges of an element differed by 0.01 e in the median, and by about 0.3 e at most, in perchlorates, where our DFT code's match a calculation with all the electrons."}, "notes": ["A Bader charge is not an oxidation state: in a salt it's usually smaller, and in an alloy it also counts how the atoms share the space.", "Our own script averages the atoms' charges, and gives any maximum of the density on a bond between two like atoms of a non-metal or metalloid to those atoms.", "The values leave out spin–orbit coupling.", "The remaining notes are on the crystal's structure and ground state.", "Few compounds of Pa have been made, so a missing competing phase is likelier than usual.", "Where empty 5f levels set the gap, that in r²SCAN can be far narrower than a hybrid functional's, and we haven't tested it against measurement.", "With spin–orbit coupling a gap in r²SCAN is usually too narrow, so it needn't be nearer the real one than the gap without."], "values": {"mean_charges_e": {"Sr": 1.61, "La": 2.12, "Pa": 2.89, "O": -1.37}, "mean_basin_volumes_Å3": {"Sr": 17.4, "La": 18.7, "Pa": 15.7, "O": 16.1}}, "structure": {"cell": {"a": 6.068, "b": 6.265, "c": 10.615, "beta": 124.78}, "sites": [["Sr", "4e", 0.2324, 0.0484, 0.7466], ["La", "2a", 0, 0, 0], ["Pa", "2d", 0.5, 0, 0.5], ["O", "4e", 0.1524, 0.1851, 0.4432], ["O", "4e", 0.2455, 0.7136, 0.4295], ["O", "4e", 0.3825, 0.0568, 0.2647]], "relaxed_in": "r²SCAN", "starting_structure": "a calculated one from the Alexandria database"}, "ground_state": {"method": "r²SCAN", "program": "our DFT code", "energy_above_hull_meV_per_atom": 6, "magnetic_order": "none"}, "run_times": {"this_property": ["Our DFT code, r²SCAN single point with Bader charges (20 atoms, 120 k-points): 9 s on 16 vCPUs (AMD EPYC)."]}}